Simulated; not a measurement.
{"formula": "BaCa2WN4", "space_group": "Pmn2_1", "property": "phonon spectrum", "method": {"name": "harmonic phonons by finite displacements in r²SCAN", "program": "Our DFT code for the forces and phonopy 4.13 for the interpolation, with our own scripts for the force constants and sums", "known_error": "In our tests of r²SCAN, 11 of 136 crystals with a measured structure had an imaginary mode, and in 7 crystals whose lowest mode was at 20i to 73i cm⁻¹, VASP's lay within 9 cm⁻¹ of it."}, "notes": ["The force constants are from frozen waves at 8 distinct wavevectors, on a superlattice that is at least 11 Å across.", "The LO–TO splitting is from Born charges and ε∞ found by perturbation theory in our DFT code with r²SCAN.", "The optical frequencies at Γ are without the shift of the longitudinal modes.", "The zone's boundary is listed only where a wave doubles the cell.", "The dispersion's lines are in the reciprocal axes of the conventional cell, and run from Γ up to the wave that doubles the primitive cell. A point with * is interpolated, which is least sure for the lowest branches, and can make a real mode imaginary. At ζ = 0 the longitudinal modes have their shift for that direction.", "A negative frequency is an imaginary one.", "Wavevectors q are in the reciprocal axes of the conventional cell.", "The values leave out spin–orbit coupling.", "The remaining notes are on the crystal's structure and ground state.", "The gap in r²SCAN is typically 20 to 30% too narrow, by our tests."], "caution": "Some of these results are doubtful; see the notes after them.", "structure": {"cell": {"a": 7.958, "b": 6.322, "c": 5.859}, "sites": [["Ba", "2a", 0, 0.1558, 0], ["Ca", "4b", 0.2452, 0.3281, 0.4891], ["W", "2a", 0, 0.8058, 0.4744], ["N", "2a", 0, 0.102, 0.5149], ["N", "2a", 0, 0.766, 0.1588], ["N", "4b", 0.195, 0.6808, 0.5943]], "relaxed_in": "r²SCAN", "starting_structure": "a calculated one from the Alexandria database"}, "values": {"has_imaginary_modes": true, "most_imaginary_frequency_cm-1": -27, "most_imaginary_at": "q = (0, 1/2, 0)", "highest_frequency_cm-1": 901, "optical_frequencies_at_gamma_cm-1": [59, 76, 89, 102, 106, 108, 116, 124, 128, 141, 181, 184, 191, 196, 202, 216, 229, 233, 248, 250, 268, 276, 276, 281, 288, 338, 372, 377, 377, 398, 424, 425, 431, 435, 447, 477, 483, 684, 689, 700, 718, 740, 744, 893, 897], "highest_longitudinal_frequency_at_gamma_cm-1": 898, "frequencies_at_zone_boundary_cm-1": {"q = (0, 1/2, 0)": [-27, 51, 53, 53, 61, 87, 92, 95, 108, 114, 138, 147, 148, 152, 177, 187, 197, 198, 208, 217, 230, 248, 260, 261, 276, 279, 279, 294, 340, 343, 376, 380, 409, 419, 425, 430, 458, 482, 485, 485, 689, 695, 712, 722, 742, 793, 895, 898], "q = (0, 0, 1/2)": [16, 16, 58, 58, 80, 80, 95, 95, 104, 104, 137, 137, 144, 144, 166, 166, 176, 176, 214, 214, 247, 247, 259, 259, 284, 284, 297, 297, 357, 357, 386, 386, 426, 426, 432, 432, 445, 445, 496, 496, 690, 690, 713, 713, 772, 772, 898, 898], "q = (0, 1/2, 1/2)": [33, 33, 69, 69, 92, 92, 95, 95, 102, 102, 113, 113, 141, 141, 159, 159, 167, 167, 208, 208, 247, 247, 257, 257, 274, 274, 306, 306, 343, 343, 380, 380, 433, 433, 438, 438, 454, 454, 500, 500, 700, 700, 712, 712, 765, 765, 900, 900], "q = (1/2, 1/2, 0)": [40, 40, 67, 67, 74, 74, 98, 98, 120, 120, 142, 142, 158, 158, 180, 180, 205, 205, 227, 227, 228, 228, 247, 247, 270, 270, 314, 314, 342, 342, 382, 382, 392, 392, 426, 426, 474, 474, 482, 482, 689, 689, 713, 713, 779, 779, 897, 897], "q = (1/2, 0, 1/2)": [54, 54, 69, 69, 81, 81, 88, 88, 103, 103, 123, 123, 150, 150, 170, 170, 214, 214, 221, 221, 229, 229, 250, 250, 271, 271, 318, 318, 356, 356, 391, 391, 406, 406, 432, 432, 438, 438, 506, 506, 686, 686, 719, 719, 772, 772, 898, 898], "q = (1/2, 1/2, 1/2)": [54, 54, 77, 77, 89, 89, 94, 94, 111, 111, 122, 122, 135, 135, 150, 150, 191, 191, 217, 217, 232, 232, 256, 256, 270, 270, 317, 317, 343, 343, 387, 387, 417, 417, 430, 430, 456, 456, 495, 495, 705, 705, 737, 737, 746, 746, 900, 900], "q = (1/2, 0, 0)": [55, 55, 57, 57, 88, 88, 102, 102, 115, 115, 129, 129, 172, 172, 195, 195, 209, 209, 218, 218, 239, 239, 249, 249, 273, 273, 309, 309, 353, 353, 379, 379, 395, 395, 432, 432, 441, 441, 488, 488, 693, 693, 717, 717, 787, 787, 895, 895]}, "dispersion_cm-1": {"(ζ, 0, 0)": {"ζ = 0": [0, 0, 0, 59, 76, 89, 102, 106, 108, 120, 124, 128, 141, 181, 186, 196, 202, 216, 218, 229, 233, 247, 250, 268, 276, 276, 281, 289, 338, 372, 377, 380, 398, 425, 429, 431, 435, 447, 483, 490, 684, 700, 718, 740, 744, 807, 893, 897], "ζ = 1/4*": [28, 30, 50, 72, 77, 91, 95, 98, 118, 122, 132, 132, 136, 186, 192, 197, 199, 211, 222, 225, 238, 242, 245, 261, 270, 278, 296, 297, 342, 367, 377, 377, 397, 413, 430, 433, 437, 445, 485, 490, 686, 705, 706, 730, 764, 802, 894, 896], "ζ = 1/2": [55, 55, 57, 57, 88, 88, 102, 102, 115, 115, 129, 129, 172, 172, 195, 195, 209, 209, 218, 218, 239, 239, 249, 249, 273, 273, 309, 309, 353, 353, 379, 379, 395, 395, 432, 432, 441, 441, 488, 488, 693, 693, 717, 717, 787, 787, 895, 895]}, "(0, ζ, 0)": {"ζ = 0": [0, 0, 0, 59, 76, 89, 103, 106, 108, 116, 124, 135, 141, 181, 184, 191, 202, 205, 216, 229, 233, 250, 261, 268, 276, 278, 281, 288, 338, 372, 377, 383, 398, 424, 427, 431, 435, 477, 480, 483, 684, 689, 700, 739, 744, 799, 893, 898], "ζ = 1/4*": [30, 33, 50, 50, 73, 89, 94, 95, 108, 121, 130, 130, 136, 175, 185, 187, 192, 211, 213, 226, 232, 250, 256, 262, 276, 277, 282, 291, 337, 359, 374, 382, 403, 423, 426, 431, 449, 478, 483, 484, 689, 690, 703, 733, 743, 796, 895, 898], "ζ = 1/2": [-27, 51, 53, 53, 61, 87, 92, 95, 108, 114, 138, 147, 148, 152, 177, 187, 197, 198, 208, 217, 230, 248, 260, 261, 276, 279, 279, 294, 340, 343, 376, 380, 409, 419, 425, 430, 458, 482, 485, 485, 689, 695, 712, 722, 742, 793, 895, 898]}, "(0, 0, ζ)": {"ζ = 0": [0, 0, 0, 59, 76, 89, 102, 106, 111, 116, 128, 136, 141, 181, 184, 191, 196, 205, 229, 231, 233, 247, 260, 268, 276, 276, 284, 288, 338, 377, 377, 380, 414, 424, 425, 431, 441, 447, 477, 483, 684, 689, 718, 740, 744, 800, 894, 897], "ζ = 1/4*": [31, 32, 38, 63, 79, 82, 93, 101, 104, 108, 130, 132, 137, 174, 177, 181, 184, 192, 211, 226, 243, 246, 258, 261, 281, 285, 285, 297, 344, 370, 383, 383, 424, 424, 428, 429, 442, 447, 488, 490, 684, 695, 707, 735, 750, 792, 895, 898], "ζ = 5/12*": [-26, 40, 50, 65, 78, 83, 94, 99, 100, 104, 132, 137, 140, 153, 165, 175, 175, 178, 211, 219, 246, 247, 258, 260, 283, 285, 294, 298, 353, 362, 385, 386, 425, 427, 431, 431, 444, 446, 495, 495, 687, 695, 706, 721, 764, 779, 897, 899], "ζ = 1/2": [16, 16, 58, 58, 80, 80, 95, 95, 104, 104, 137, 137, 144, 144, 166, 166, 176, 176, 214, 214, 247, 247, 259, 259, 284, 284, 297, 297, 357, 357, 386, 386, 426, 426, 432, 432, 445, 445, 496, 496, 690, 690, 713, 713, 772, 772, 898, 898]}}, "density_of_states": {"bin_width_cm-1": 50, "percent_of_modes": [4, 12, 12, 8, 10, 9, 6, 6, 10, 6, 0, 0, 0, 4, 5, 4, 0, 4, 0], "percent_imaginary": 0.1}, "mean_frequency_cm-1": null, "zero_point_energy_meV_per_atom": null, "vibrational_entropy_J_per_K_mol_atoms": null, "isochoric_heat_capacity_J_per_K_mol_atoms": null}, "ground_state": {"method": "r²SCAN", "program": "our DFT code", "energy_above_hull_meV_per_atom": 44, "magnetic_order": "none"}, "notes_on_the_results": {"notes": ["There are imaginary modes at 1 of the 8 wavevectors that were calculated. The lowest calculated mode is 27i cm⁻¹ at q = (0, 1/2, 0). It has 56% of its kinetic energy on Ba, 24% on Ca and 19% on N. So the crystal would distort at 0 K, unless zero-point motion prevents it. Heat can make such a structure stable, which harmonic phonons can't show.", "The sums over the modes don't count as values, since they need every mode to be real. With every imaginary mode taken as a real one of the same size, the sums over the zone give a mean frequency of 330 cm⁻¹, a zero-point energy of 61.4 meV per atom, and at 298 K an entropy of 23.8 and a heat capacity of 19.6 J/(K·mol of atoms). The lowest gap in the spectrum runs from 318 to 337 cm⁻¹.", "The remaining notes are on the crystal's structure and ground state.", "The crystal lies 44 meV per atom above another structure of this formula, one from the Materials Project in space group Pbca."]}, "run_times": {"this_property": ["Our DFT code, r²SCAN single point, 29 runs (16 atoms, 64 k-points): 16 to 46 s each on 4 vCPUs, summing to 13 min.", "Our DFT code, r²SCAN single point, 90 runs (32 atoms, 32 k-points): 10 to 42 s each on 16 vCPUs, summing to 31 min.", "Our DFT code, r²SCAN DFPT permittivity and Born charges with their ground state (16 atoms, 36 k-points, further k-points of its own for the field's response): 16 s on 16 vCPUs (Intel Xeon).", "phonopy, phonon spectrum and thermal properties from given force constants (16 atoms): 2 s on 4 vCPUs (AMD EPYC).", "phonopy, phonon density of states from given force constants (16 atoms): 1 s on 4 vCPUs (AMD EPYC).", "phonopy, phonon dispersion from given force constants (16 atoms): 2 s on 4 vCPUs (AMD EPYC).", "Together these used 9.3 vCPU-hours."]}}